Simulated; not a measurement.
{"subject": "2H-MoTe₂ with I on 6.25% of the Te sites (1.6×10²¹ cm⁻³)", "series": ["Dopants on 6.25% of the Te sites of 2H-MoTe₂ (1.6×10²¹ cm⁻³)", "I on Te in 2H-MoTe₂"], "host": {"name": "2H-MoTe₂", "space_group": "P6_3/mmc", "conventional_vectors_ang": {"a": [3.542, 0.0, 0.0], "b": [-1.771, 3.068, 0.0], "c": [0.0, 0.0, 14.181]}, "about": "Its lattice was relaxed beforehand in our DFT code, with r²SCAN+rVV10. It's the bulk layered crystal, and not a monolayer. Where the cell has several layers, only one holds a dopant.", "conduction_edge_at": "0.58 of the way from Γ to K", "valence_edge_at": "Γ"}, "cell": {"about": "One neutral dopant in a periodic cell with the undoped lattice, so the dopants form an ordered array, all of them substitutional, with no pairs, clusters or compensating defects. It doesn't show whether so much can be dissolved, or how much of it would be active in a real sample. In particular, one neutral dopant can't form a negative DX centre by taking another's electron.", "formula": "Mo8Te15I", "nearest_dopants_apart_ang": 7.1, "vectors_ang": [[3.542, -6.135, 0.0], [-3.542, -6.135, 0.0], [0.0, 0.0, -14.181]]}, "structure": {"method": "r²SCAN+rVV10 in VASP 6.6.1 (our patched build), on a k-mesh of 4×4×4, shifted off Γ, with our own optimiser. PBEsol first relaxed 6 starts with no symmetry in a cell of 72 atoms: the dopant on its site, with its neighbours moved out or in, with a bond broken in either of two ways, and shaken. r²SCAN+rVV10 then relaxed the lowest few there, each with the symmetry that it nearly had, and the best once more with no symmetry and a bond stretched. The lowest, and up to three others that might be lower at this concentration, were then relaxed in this cell. A form with less symmetry is taken only if it's lower by about 0.03 eV. In r²SCAN+rVV10, a dopant whose valence differs from the replaced atom's began with a moment, and unless one is given lost it, or was lower without it. A hybrid's own relaxation, which wasn't run, might trap a carrier that this leaves free. This form came from a start that we added for this case, in this cell. ", "site": "Te site, beside 3 Mo", "point_group": "3m", "keeps_the_site's_symmetry": true, "dopant's_move_ang": 0.21, "bonds_ang": ["Mo 2.744", "Mo 2.744", "Mo 2.744"], "the_replaced_atom's_bonds_ang": ["Mo 2.722", "Mo 2.722", "Mo 2.722"], "atoms_near_the_dopant_ang": ["I 0.000 0.000 0.000", "Mo 0.000 1.865 2.013", "Mo -1.615 -0.933 2.013", "Mo 1.615 -0.933 2.013"], "other_forms": [{"energy_over_it_eV": 0.06, "site": "Te site, beside 3 Mo", "point_group": "3m", "keeps_the_site's_symmetry": true, "dopant's_move_ang": 0.03, "bonds_ang": ["Mo 2.783", "Mo 2.783", "Mo 2.783"]}], "notes": ["Another site or form lies close, and the other methods might prefer it."]}, "lattice_strain": {"method": "r²SCAN+rVV10 in VASP 6.6.1 (our patched build): the doped cell's stress, less the undoped cell's and corrected for the plane waves' cutoff and the forces left on its atoms, over the host's stiffness. This is the strain that would free the cell, to first order, averaged over the dopant's orientations. It includes the free carriers' own effect. The bands below are at the undoped lattice, and the gap's further change is the undoped host's under this strain, in r²SCAN+rVV10.", "known_error": "Against measured lattices, for 17 dopants in Si, Ge, diamond, GaAs, GaSb and two oxides, the median error in the strain over the dopants' density was 0.25 Å³, or 9%, with every sign right, which passed our check. In those oxides, Nb's in SrTiO₃ was 1% too large, and Sn's in In₂O₃ 37% too small. It has no layered host.", "mean_linear_strain_percent": 0.086, "by_axis_percent": {"across c": -0.083, "along c": 0.424}, "linear_strain_over_the_dopants'_density_ang3": 0.53, "gap's_further_change_eV": 0.024}, "bands": {"method": "Each method is a self-consistent run in VASP 6.6.1 (our patched build) on the structure above, with a Gaussian smearing of 0.08 eV and no spin–orbit coupling. Our own script unfolds its orbitals by projecting them on the host's Bloch states. A doped cell's band edge is where most of the weight of the host's edge state has gone, so the dopant's own states may lie in the gap beyond it. Where the dopant splits degenerate states, an edge or valley is the mean of those that fold onto one k-point of the cell. Changes are from the same cell with no dopant, and an edge's own shift is against the mean potential at the cores of the host's atoms beyond the dopant's neighbours. A share on an atom is that of the weight within all the atoms' spheres. Carriers count as free where over half of their orbital (or 35%, if that gives a whole number of them) lies on the host's few states nearest the edge, or nearly all on its nearest dozen, and the edge itself holds some. Two filled orbitals that share one such state evenly count as one. The plane waves reach 330 eV, with the PAW files I_GW, Mo_sv and Te_GW. Levels are from the doped cell's valence edge, and their ranges are over the k-points that were run. The dopant's own are the states with over a quarter of their weight on it, within the energies that were looked at. For these levels, an edge that isn't well defined is taken as the undoped cell's, aligned by the potential at the cores, or, in a cell with no free carriers or partly filled band, as its lowest empty level, if that is higher.", "known_error": "Which of a dopant's carriers are bound, and its own levels, weren't checked against measurements, and one dopant in a cell can't be a mixture of charge states. Mo on 6.25% of In₂O₃'s In sites has no free electrons here in HSE06, though measured Mo-doped films have 2 to 5×10²⁰ cm⁻³. In our tests on F in ZnO and Al in Si, a cutoff of 620 eV with finer grids moved the meta-GGAs' change of gap, Fermi level and mass by at most 1%. For Al in 54 atoms of Si, a finer k-mesh moved HSE06's by 3%, 1% and under 1%. The array's shape matters. For 147 dopants in two shapes of cell, scaled to one concentration, r²SCAN's change of gap differed by a median of 0.012 eV (28% of it), and for one in ten by over 0.04 eV, or more than its own size.", "HSE06, a screened hybrid": {"k_mesh": "3×3×3, through Γ", "spin": "It was run without spin.", "outcome": "The dopant mixes so strongly with the host's conduction band that its electrons are neither clearly free nor clearly bound, so they are given no number, Fermi level or mass.", "undoped_gap_eV": 1.181, "conduction_edge": {"note": "It isn't well defined, since the dopant spreads its weight over levels that lie well apart.", "split_between": [{"shift_eV": -0.673, "weight_percent": 32}, {"shift_eV": 0.135, "weight_percent": 50}]}, "valence_edge": {"shift_eV": -0.083, "weight_kept_percent": 93, "on_the_dopant_percent": 0.4}, "next_valleys": [{"band": "conduction", "at": "K", "from_the_edge_when_undoped_eV": 0.175, "change_eV": null}, {"band": "valence", "at": "K", "from_the_edge_when_undoped_eV": 0.054, "change_eV": -0.179}], "impurity_bands_in_the_gap": [{"range_at_its_few_k_points_eV": [0.59, 1.62], "on_the_dopant_percent": 2, "on_its_neighbours_percent": 66, "can_hold_electrons": 2}], "energies_looked_at_eV": [-1.0, 2.6], "notes": ["Its k-mesh is too coarse to give a wide band's mean level or filling, and may part one such band into several entries."]}, "r²SCAN, a meta-GGA": {"k_mesh": "6×6×6, shifted off Γ", "spin": "It was started with a moment, and lost it.", "outcome": "The dopant mixes so strongly with the host's conduction band that its electrons are neither clearly free nor clearly bound, so they are given no number, Fermi level or mass.", "undoped_gap_eV": 0.878, "conduction_edge": {"note": "It isn't well defined, since the dopant spreads its weight over levels that lie well apart.", "split_between": [{"shift_eV": -0.527, "weight_percent": 35}, {"shift_eV": 0.11, "weight_percent": 46}]}, "valence_edge": {"shift_eV": -0.063, "weight_kept_percent": 93, "on_the_dopant_percent": 0.4}, "next_valleys": [{"band": "conduction", "at": "K", "from_the_edge_when_undoped_eV": 0.139, "change_eV": null}, {"band": "valence", "at": "K", "from_the_edge_when_undoped_eV": 0.071, "change_eV": -0.137}], "impurity_bands_in_the_gap": [{"mean_eV": 0.74, "range_eV": [0.41, 1.24], "filled_percent": 47, "on_the_dopant_percent": 3, "on_its_neighbours_percent": 65, "can_hold_electrons": 2}], "energies_looked_at_eV": [-1.1, 2.2]}, "TASK, a meta-GGA made for band gaps": {"k_mesh": "6×6×6, shifted off Γ", "spin": "It was started with a moment, and lost it.", "outcome": "The dopant mixes so strongly with the host's conduction band that its electrons are neither clearly free nor clearly bound, so they are given no number, Fermi level or mass.", "undoped_gap_eV": 1.085, "conduction_edge": {"note": "It isn't well defined, since the dopant spreads its weight over levels that lie well apart.", "split_between": [{"shift_eV": -0.62, "weight_percent": 30}, {"shift_eV": 0.09, "weight_percent": 47}, {"shift_eV": 0.452, "weight_percent": 8}]}, "valence_edge": {"shift_eV": -0.066, "weight_kept_percent": 93, "on_the_dopant_percent": 0.4}, "next_valleys": [{"band": "conduction", "at": "K", "from_the_edge_when_undoped_eV": 0.027, "change_eV": null}, {"band": "valence", "at": "K", "from_the_edge_when_undoped_eV": 0.038, "change_eV": -0.145}], "impurity_bands_in_the_gap": [{"mean_eV": 0.85, "range_eV": [0.53, 1.35], "filled_percent": 47, "on_the_dopant_percent": 3, "on_its_neighbours_percent": 66, "can_hold_electrons": 2}], "energies_looked_at_eV": [-1.0, 2.4]}, "LAK, a meta-GGA made for gaps and bonding": {"k_mesh": "6×6×6, shifted off Γ", "spin": "It was started with a moment, and lost it.", "outcome": "The dopant mixes so strongly with the host's conduction band that its electrons are neither clearly free nor clearly bound, so they are given no number, Fermi level or mass.", "undoped_gap_eV": 0.942, "conduction_edge": {"note": "It isn't well defined, since the dopant spreads its weight over levels that lie well apart.", "split_between": [{"shift_eV": -0.551, "weight_percent": 34}, {"shift_eV": 0.119, "weight_percent": 47}]}, "valence_edge": {"shift_eV": -0.069, "weight_kept_percent": 93, "on_the_dopant_percent": 0.4}, "next_valleys": [{"band": "conduction", "at": "K", "from_the_edge_when_undoped_eV": 0.171, "change_eV": null}, {"band": "valence", "at": "K", "from_the_edge_when_undoped_eV": 0.025, "change_eV": -0.141}], "impurity_bands_in_the_gap": [{"mean_eV": 0.79, "range_eV": [0.46, 1.3], "filled_percent": 47, "on_the_dopant_percent": 3, "on_its_neighbours_percent": 66, "can_hold_electrons": 2}], "energies_looked_at_eV": [-1.0, 2.2]}}, "run_times": ["PBEsol relaxation of a doped cell in VASP, 6 runs (72 atoms): 598 to 1,807 s each on 8 vCPUs (AMD EPYC, Intel Xeon).", "r²SCAN+rVV10 relaxation of a doped cell in VASP, 2 runs (72 atoms): 2,774 to 6,633 s each on 32 vCPUs (AMD EPYC, Intel Xeon).", "r²SCAN+rVV10 relaxation of a doped cell in VASP, 2 runs (24 atoms): 226 to 801 s each on 8 vCPUs (AMD EPYC, Intel Xeon).", "r²SCAN bands of the doped cell in VASP (24 atoms): 575 s on 16 vCPUs (AMD EPYC).", "r²SCAN+rVV10 relaxation of a doped cell in VASP (24 atoms): 233 s on 16 vCPUs (AMD EPYC).", "r²SCAN+rVV10 stress of the doped cell in VASP (24 atoms): 1,828 s on 16 vCPUs (AMD EPYC).", "r²SCAN+rVV10 stress of the undoped cell in VASP (24 atoms): 532 s on 16 vCPUs (AMD EPYC).", "r²SCAN bands of the doped cell in VASP (24 atoms): 503 s on 32 vCPUs (AMD EPYC).", "r²SCAN bands of the undoped cell in VASP (24 atoms): 203 s on 32 vCPUs (AMD EPYC).", "r²SCAN bands of the undoped cell with carriers in a uniform background in VASP (24 atoms): 274 s on 32 vCPUs (AMD EPYC).", "TASK bands of the doped cell in VASP (24 atoms): 672 s on 32 vCPUs (AMD EPYC).", "TASK bands of the undoped cell in VASP (24 atoms): 233 s on 32 vCPUs (AMD EPYC).", "TASK bands of the undoped cell with carriers in a uniform background in VASP (24 atoms): 240 s on 32 vCPUs (Intel Xeon).", "LAK bands of the doped cell in VASP (24 atoms): 563 s on 32 vCPUs (Intel Xeon).", "LAK bands of the undoped cell in VASP (24 atoms): 222 s on 32 vCPUs (AMD EPYC).", "LAK bands of the undoped cell with carriers in a uniform background in VASP (24 atoms): 285 s on 32 vCPUs (AMD EPYC).", "HSE06 bands of the doped cell in VASP (24 atoms): 2,345 s on 32 vCPUs (AMD EPYC).", "HSE06 bands of the undoped cell in VASP (24 atoms): 2,640 s on 32 vCPUs (AMD EPYC).", "HSE06 bands of the undoped cell with carriers in a uniform background in VASP (24 atoms): 2,597 s on 32 vCPUs (AMD EPYC)."]}